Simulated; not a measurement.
{"formula": "CuInTe2", "space_group": "I-42d", "property": "relaxed structure and ground state", "method": {"name": "r²SCAN0", "program": "dft", "in_general": "The crystal is relaxed with density functional theory in a plane-wave PAW code, using r²SCAN0, a hybrid of r²SCAN with a quarter of exact exchange, with spin. DFT starts from a learned potential's guess (PET-MAD or PET-OMat) where that lies near the starting structure, and from the starting structure too where the guess goes far. A few collinear magnetic orders are tried wherever a moment survives, and the relaxation keeps the starting symmetry unless such an order lowers it. All this is at 0 K, for perfectly ordered crystals, without zero-point energy, spin–orbit coupling, a Hubbard U or long-range dispersion forces. Here r²SCAN relaxes each crystal first and searches its magnetic orders. r²SCAN0 then relaxes it again on a coarser k-mesh, and its energy is corrected to the usual mesh by the change that r²SCAN shows between the two. In HSE06, where we tested it, that leaves an error of about 2 meV per atom in an insulator, and up to 20 in a metal. Where both functionals give a crystal no moments and a gap of over 0.15 eV, and r²SCAN shows that the coarser mesh displaces its structure, that is corrected in the same way.", "caveats": ["r²SCAN0 is meant for wide gaps. In our tests, those that it put under 5 eV were 0.8 eV too wide on average.", "Spin–orbit coupling, which is left out, may narrow this gap. In our tests on 257 tellurides, pooled over methods from PBE and r²SCAN to hybrids and G₀W₀, it took 0.2 eV off the gap in the median, and up to 0.6."]}, "structure": {"cell": {"a": 6.218, "c": 12.459}, "sites": [["Cu", "4a", 0, 0, 0], ["In", "4b", 0, 0, 0.5], ["Te", "8d", 0.2233, 0.25, 0.125]], "relaxed_in": "r²SCAN0", "starting_structure": "a measured one from the Crystallography Open Database", "before_relaxation": {"space_group": "I-42d", "cell": {"a": 6.167, "c": 12.34}, "sites": [["Cu", "4a", 0, 0, 0], ["In", "4b", 0, 0, 0.5], ["Te", "8d", 0.225, 0.25, 0.125]]}}, "values": {"volume_Å3_per_atom": 30.1, "density_g_per_cm3": 5.98, "formation_energy_eV_per_atom": -0.513, "band_gap_eV": 1.95, "least_direct_gap_eV": 1.95, "magnetic_order": "none"}, "measured": ["Measured at an unlisted temperature: a = 6.167 Å and c = 12.340 Å (Hahn et al., Zeitschrift für anorganische und allgemeine Chemie 271, 153, 1953; COD 1542207). The relaxed volume is 2.6% larger. In the measured cell, the relaxed fractional coordinates put every atom within 0.01 Å of its measured place."], "notes_on_the_results": {"notes": ["Relaxed CuInTe₂: space group I-42d, 8 atoms in the primitive cell, 30.10 Å³ per atom, 5.98 g/cm³", "Neighbours: Cu has 4 Te at 2.60 Å [CuTe₄ tetrahedron]. In has 4 Te at 2.79 Å [InTe₄ tetrahedron]. Te has 2 Cu at 2.60 Å and 2 In at 2.79 Å.", "Formation energy: −0.513 eV per atom, from fcc Cu (space group Fm-3m), tetragonal In (space group I4/mmm) and trigonal Te (space group P3_121).", "Magnetism: no moments. No lower state with moments came from a search in r²SCAN, or from a start with high spins in r²SCAN0.", "r²SCAN had relaxed the crystal to 30.31 Å³ per atom.", "Band gap (r²SCAN0): 1.95 eV, direct, at Γ. Spin–orbit coupling, which is left out, may narrow this gap. In our tests on 257 tellurides, pooled over methods from PBE and r²SCAN to hybrids and G₀W₀, it took 0.2 eV off the gap in the median, and up to 0.6. On this structure r²SCAN's gap is 0.55 eV, and direct. r²SCAN0 is meant for wide gaps. In our tests, those that it put under 5 eV were 0.8 eV too wide on average."]}, "run_times": {"this_calculation": ["r²SCAN single point, 5 runs (8 atoms): from 5 s (32 k-points) to 28 s (36 k-points, spin-polarised) on 4 vCPUs (Intel Xeon), summing to 81 s.", "r²SCAN relaxation (8 atoms, 75 k-points, 4 steps): 31 s on 16 vCPUs (Intel Xeon).", "r²SCAN0 single point, 5 runs (8 atoms): from 35 s (32 k-points) to 3.2 min (32 k-points, spin-polarised) on 16 vCPUs (Intel Xeon), summing to 8.5 min.", "PBEsol+U single point (8 atoms, 16 k-points, spin-polarised): 7 s on 4 vCPUs (Intel Xeon).", "r²SCAN0 relaxation (8 atoms, 32 k-points, 5 steps): 5.8 min on 16 vCPUs (Intel Xeon).", "r²SCAN single point with band energies, 2 runs (8 atoms, 5×5×5 k-mesh): 10 s (bands at 3 k-points) and 28 s (bands at 61 k-points) on 4 vCPUs (Intel Xeon).", "r²SCAN0 single point with band energies (8 atoms, 75 k-points, bands at 1 k-point): 85 s on 16 vCPUs (Intel Xeon).", "Together these used 4.5 vCPU-hours."]}}